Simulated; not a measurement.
{"formula": "La3Zn3Ge2SbO14", "space_group": "P321", "property": "electric field gradients and quadrupole couplings", "method": {"name": "r²SCAN", "program": "dft", "known_error": "In our tests on 74 crystals, 83 quadrupole couplings of various elements lay typically 10% from the measured ones, and within 25% four times in five, though small ones can be far off."}, "notes": ["The gradients are for atoms at rest. Vzz is the tensor's principal value of largest size. A coupling is the size of eQVzz/h, for the isotope's tabulated quadrupole moment Q (Stone, IAEA, INDC(NDS)-0833, 2021). A site's number counts its element's sites in the structure's order.", "Spin–orbit coupling is left out, which can move the gradients at and beside Sb. In our tests it moved some heavy elements' by next to nothing, and Bi's in Bi₂Se₃ by over half.", "The remaining notes are on the crystal's structure and ground state.", "The gap in r²SCAN is typically 20 to 30% too narrow, by our tests."], "values": {"sites": {"La": {"Vzz_1e21_V_per_m2": -14.0, "asymmetry": 0.4, "isotope": "139La", "quadrupole_coupling_size_MHz": 69.9, "highest_NQR_line_MHz": 14.7}, "Zn": {"Vzz_1e21_V_per_m2": -6.97, "asymmetry": 0.23, "isotope": "67Zn", "quadrupole_coupling_size_MHz": 20.6, "highest_NQR_line_MHz": 6.11}, "Ge": {"Vzz_1e21_V_per_m2": -4.25, "asymmetry": 0.0, "isotope": "73Ge", "quadrupole_coupling_size_MHz": 20.1, "highest_NQR_line_MHz": 3.36}, "Sb": {"Vzz_1e21_V_per_m2": -1.53, "asymmetry": 0.0, "Vzz_axis": "along c", "isotope": "121Sb", "quadrupole_coupling_size_MHz": 20.1, "highest_NQR_line_MHz": 6.03}, "O1": {"Vzz_1e21_V_per_m2": 9.04, "asymmetry": 0.0, "isotope": "17O", "quadrupole_coupling_size_MHz": 5.6, "highest_NQR_line_MHz": 1.68}, "O2": {"Vzz_1e21_V_per_m2": 6.76, "asymmetry": 0.76, "isotope": "17O", "quadrupole_coupling_size_MHz": 4.19, "highest_NQR_line_MHz": 1.15}, "O3": {"Vzz_1e21_V_per_m2": 6.75, "asymmetry": 0.36, "isotope": "17O", "quadrupole_coupling_size_MHz": 4.18, "highest_NQR_line_MHz": 1.22}}}, "structure": {"cell": {"a": 8.328, "c": 5.238}, "sites": [["La", "3e", 0.4213, 0, 0], ["Zn", "3f", 0.7633, 0, 0.5], ["Ge", "2d", "1/3", "2/3", 0.5502], ["Sb", "1a", 0, 0, 0], ["O", "2d", "1/3", "2/3", 0.2169], ["O", "6g", 0.0837, 0.2238, 0.2192], ["O", "6g", 0.1516, 0.6811, 0.6994]], "relaxed_in": "r²SCAN", "starting_structure": "a measured one from the Crystallography Open Database"}, "ground_state": {"method": "r²SCAN", "program": "dft", "energy_above_hull_meV_per_atom": 3, "magnetic_order": "none"}, "notes_on_the_results": {"notes": ["By Löwdin's projections, Sb's p orbital along the axis of Vzz holds 0.62 electrons, and the two across it 0.59 each on average. These counts move charge from anions to cations, so they compare only between sites with like neighbours, and to about 0.03 electron. In our tests an imbalance of under 0.2 electron followed the gradient poorly.", "The remaining notes are on the crystal's structure and ground state.", "The crystal's relaxation began in space group C2 with 23 atoms in the primitive cell, and ended within 0.03 Å of the higher symmetry of space group P321."]}, "run_times": {"this_property": ["r²SCAN single point with electric field gradients (23 atoms, 120 k-points): 17 s on 16 vCPUs (AMD EPYC).", "r²SCAN single point (23 atoms, 120 k-points): 28 s on 16 vCPUs (AMD EPYC).", "Together these used 12 vCPU-minutes."]}}